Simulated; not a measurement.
{"material": "amorphous Si₆₉Zr₂₄B₇ oxynitride with 50% N", "nominal_atomic_percent": {"B": 2.72, "N": 30.56, "O": 30.56, "Si": 26.83, "Zr": 9.33}, "how_its_cells_were_made": "The learned potential PET-MAD-S 1.6 cooled 6 melts of about 100 atoms (starting temperature 3800 to 4400 K) at 110 to 120 K/ps, with its pressure corrected to DFT's, to 45% of their starting temperature, and then to 300 K in a few ps. VASP, in r²SCAN+rVV10 without spin, then relaxed each glass's atoms and volume at 0 K. Springs kept the hot anions from pairing. So fast a quench leaves more disorder than a real glass has, and the composition may really crystallise or unmix.", "caution": "Some of these results are doubtful; see the notes after them.", "cell": "Number 4 of 6. One cell's values scatter about the glass's.", "atoms_in_the_cell": {"B": 3, "N": 31, "O": 30, "Si": 27, "Zr": 9}, "structure": {"method": "A learned potential's quench, last relaxed in r²SCAN+rVV10 by our DFT code.", "cubic_cell_side_angstrom": 10.781, "positions_angstrom": {"B": [[1.26, 10.4, 9.77], [4.83, 5.1, 7.24], [6.65, 0.74, 10.78]], "N": [[3.97, 4.01, 6.78], [4.94, 7.19, 2.61], [5.02, 4.46, 1.65], [0.53, 1.83, 3.51], [2.82, 2.96, 2.59], [10.08, 3.79, 9.37], [4.47, 5.52, 8.61], [2.67, 0.75, 4.3], [9.46, 8.28, 0.95], [5.9, 7.3, 9.86], [6.12, 5.54, 6.81], [6.99, 0.9, 9.37], [2.4, 0.31, 1.58], [1.92, 3.37, 5.09], [4.34, 8.27, 7.73], [6.95, 10.33, 0.75], [0.78, 0.86, 6.32], [5.83, 1.73, 0.72], [0.55, 5.68, 4.73], [7.66, 6.33, 1.57], [1.89, 10.43, 8.61], [7.84, 9.19, 3.01], [3.91, 9.39, 3.47], [1.98, 8.28, 1.7], [10.44, 5.78, 0.43], [4.58, 9.13, 0.95], [0.45, 10.14, 0.03], [6.65, 5.41, 3.89], [9.44, 4.81, 3.25], [10.63, 10.03, 2.74], [6.57, 3.73, 9.85]], "O": [[9.93, 7.53, 3.52], [8.81, 9.57, 9.4], [1.46, 2.42, 8.3], [3.38, 3.38, 10.74], [2.59, 6.44, 6.58], [6.06, 0.16, 3.2], [3.4, 1.21, 6.89], [0.32, 7.11, 7.12], [0.2, 7.89, 9.55], [0.69, 4.68, 7.34], [6.83, 9.55, 7.6], [9.81, 2.65, 6.85], [6.32, 7.8, 5.64], [8.55, 5.44, 7.76], [3.98, 5.04, 4.14], [8.56, 6.37, 5.39], [8.95, 0.29, 7.42], [2.45, 9.34, 5.94], [8.47, 6.72, 9.85], [8.65, 1.03, 2.47], [2.88, 7.42, 9.6], [4.52, 2.36, 8.68], [7.48, 3.65, 1.77], [6.3, 2.29, 7.19], [2.38, 5.36, 1.64], [9.34, 0.71, 4.89], [1.53, 4.95, 9.89], [4.68, 2.48, 5.09], [0.42, 3.33, 1.23], [4.99, 9.92, 5.64]], "Si": [[3.65, 8.33, 2.17], [0.16, 4.21, 10.74], [0.02, 3.3, 7.96], [5.59, 8.87, 6.81], [7.45, 10.73, 2.33], [6.19, 2.35, 8.87], [5.13, 5.51, 3.05], [6.19, 3.43, 0.78], [1.1, 5.9, 6.26], [1.95, 0.98, 7.57], [7.87, 4.99, 2.63], [3.37, 4.01, 1.44], [9.99, 0.73, 3.37], [3.59, 3.74, 5.05], [6.96, 6.07, 5.45], [2.17, 1.46, 2.77], [7.85, 10.49, 8.46], [9.77, 6.1, 4.29], [9.85, 1.09, 6.37], [9.45, 8.74, 2.62], [10.01, 9.0, 10.3], [1.5, 1.75, 5.04], [1.23, 9.86, 1.63], [3.4, 10.13, 4.89], [4.68, 2.37, 6.79], [4.44, 7.19, 9.05], [9.0, 6.63, 0.63]], "Zr": [[5.92, 8.83, 3.89], [1.56, 6.75, 0.34], [3.1, 3.97, 8.91], [6.41, 8.11, 0.8], [10.09, 6.01, 8.69], [2.2, 8.23, 7.53], [6.87, 5.58, 8.89], [4.62, 0.22, 1.65], [0.81, 4.08, 3.21]]}}, "density": {"method": "The volume that VASP's r²SCAN+rVV10 gave after the learned potential's quench.", "known_error": "It was 4% from the measured density (root mean square) in 45 oxide glasses and dense films.", "g_per_cm3": 3.35}, "thermal_conductivity": {"method": "Calculated by the harmonic theory of Allen and Feldman, in r²SCAN+rVV10 without spin, by our plane-wave PAW DFT code. That relaxed the cell's atoms again at its volume, to 0.003 eV/Å, and found its force constants by perturbation theory, at 500 eV and Γ. They were interpolated to 4×4×4 wavevectors, with the long-ranged forces of the Born charges. A mode's diffusivity sums its couplings to the others by the heat flux, and we gave that sum's delta function a Gaussian's standard deviation of 1.6 meV, which is four spacings of the lower half of the modes. The modes have Bose–Einstein statistics, and the structure is frozen at every temperature. Anharmonicity, the long free paths of sound waves, any electrons' heat and a film's interfaces are left out.", "known_error": "It usually reads low, and it failed its check on films. For about 55 bulk oxide glasses at room temperature, it gave a median 0.8 of the measured value, and 0.65 to 1.1 for eight in ten. About a quarter of those were measured as diffusivities, which we multiplied by our own heat capacities. For 19 oxide and nitride films the median was 0.8 too, but that range was 0.5 to 1.6, and it predicted the changes between one laboratory's films no better than assuming none. In–Zn and In–Ga–Zn oxides read 0.45 to 0.75, and no oxide of Hf or Zr could be checked. Other temperatures are nearly unchecked, and the cold values can be much lower still, as Si₃N₄'s was at 100 K.", "at_300_k_w_per_m_k": 0.903, "along_x_y_and_z_at_300_k_w_per_m_k": [0.88, 0.851, 0.978], "by_temperature_w_per_m_k": {"100 K": 0.394, "150 K": 0.581, "200 K": 0.721, "250 K": 0.825, "300 K": 0.903, "400 K": 1.01, "500 K": 1.07, "600 K": 1.12}}, "dielectric_response": {"method": "Perturbation theory in r²SCAN+rVV10 by our DFT code, on a shifted 2×2×2 mesh, with the ions' part from the harmonic modes at Γ. One soft mode can dominate that part in a cell.", "known_error": "These weren't themselves checked against measurements. In 356 oxide cells both constants were a median 2% above those of a method in VASP, whose static constant erred by about 25% against measured oxides. That one was 1.6 to 1.8 times too high for five of nine films with much La or Zr, and only 0.4 to 0.6 of the four highest measured constants, those of Nb₂O₅, SrTa₂O₆, LaLuO₃ and a bismuth borate.", "electronic_dielectric_constant": 3.74, "static_dielectric_constant": 8.94, "mean_born_charges_e": {"B": 1.77, "N": -2.41, "O": -2.03, "Si": 3.35, "Zr": 4.41}}, "notes_on_the_results": {"caution": ["In this cell, as last relaxed in r²SCAN+rVV10 by our DFT code, boron has only two neighbours within 2 Å at 1 of 3 sites. The learned potential's fast quench often leaves such atoms, which a real glass needn't have. In r²SCAN+rVV10, cells with them typically have a harmonic mode at 1,800 to 2,100 cm⁻¹, which cells without them lack."]}, "run_times": ["r²SCAN+rVV10 relaxation, perturbation theory with a field and Allen–Feldman sums in our DFT code (100 atoms): 438 s on 16 vCPUs (AMD EPYC)."]}